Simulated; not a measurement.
{"material": "MoSeS on Mo₀.₅W₀.₅S₂", "family": "stacked monolayers of transition-metal dichalcogenides", "design": {"first": "Mo0.5W0.5S2", "second": "MoSeS"}, "what": "The band offsets of one monolayer on another. The barrier for an electron is the second sheet's conduction edge less the first's, and for a hole the first's valence edge less the second's. Where a sheet's two faces are of different elements, the one named last faces the other sheet. A polar sheet's free structure may be given either way up. No sheet's stability was tested. Structures are Cartesian, in Å.", "method": "Each free sheet is relaxed in r²SCAN+rVV10 within its structure type, after a rough relaxation in PBEsol. Its band edges against the vacuum are HSE06's, with r²SCAN's shift by spin–orbit coupling. A slightly strained common cell, relaxed in r²SCAN+rVV10, adds the dipole that joining makes. It stands for a twisted or incommensurate stack, on which the spacing and binding depend. The sheets' mixing of states and screening of each other are left out, as are excitons, and an alloy is one ordered cell. All is in VASP, without spin polarisation.", "check_against_measurements": {"summary": "Five measured barriers for electrons, all between dichalcogenides of Mo, W or Pt, were missed by 0.07 eV on average, and the difference between two that share a sheet by 0.13 eV, against 0.29 for predicting no change. Three are differences of excitons' energies that neglect their binding, so are probably too small (Baranowski 2017, Catanzaro 2023, Zhao 2024), one is converted from a valence offset (Li 2021, with Goryca 2019's gaps), and the only one from tunnelling spectra was missed by 0.26 eV (Zhang 2025). No polar sheet, no sheet of Zr, Hf or Pd, and no gap or binding energy was checked.", "properties": {"barrier for electrons": {"bar": "missed, with only five measured junctions and four independent changes, where it asks for six of each (their error in a change was 0.13 eV, against 0.29 for predicting none)", "least_change_taken_as_resolved": "0.3 eV"}}, "failed": {"barrier for holes": "an error in a change of 1.12 eV, against a bar of 0.35 and 1.07 for predicting no change, mostly through three doubtful measurements among nine"}}, "caution": "Some of these results are doubtful; see the notes after them.", "first": {"name": "Mo0.5W0.5S2", "formula": "MoWS4", "structure_type": "trigonal prisms, with the metals ordered in a 2×2 cell", "edges_against_the_facing_vacuum_eV": {"r2SCAN": {"valence": -6.015, "conduction": -4.175}, "HSE06": {"valence": -6.237, "conduction": -4.026}, "HSE06_with_spin_orbit_shift": {"valence": -6.098, "conduction": -4.047}}, "edges_in_this_cell's_zone": ["K", "K"], "gap_eV": 2.051, "least_direct_gap_eV": 2.051, "vacuum_rise_from_far_to_facing_side_eV": 0.0, "before_relaxing": {"symbols": ["S", "Mo", "S", "S", "Mo", "S", "S", "W", "S", "S", "W", "S"], "cell": [[6.3142, 0.0, 0.0], [-3.1571, 5.468258, 0.0], [0.0, 0.0, 17.153204]], "positions": [[-0.0, 1.822753, 7.0], [0.0, 0.0, 8.576602], [-0.0, 1.822753, 10.153204], [-1.57855, 4.556881, 7.0], [-1.57855, 2.734129, 8.576602], [-1.57855, 4.556881, 10.153204], [3.1571, 1.822753, 7.0], [3.1571, 0.0, 8.576602], [3.1571, 1.822753, 10.153204], [1.57855, 4.556881, 7.0], [1.57855, 2.734129, 8.576602], [1.57855, 4.556881, 10.153204]]}, "relaxed": {"symbols": ["S", "Mo", "S", "S", "Mo", "S", "S", "W", "S", "S", "W", "S"], "cell": [[6.349885, 0.000298, 0.0], [-3.174685, 5.498715, 0.0], [0.0, 0.0, 17.119215]], "positions": [[0.002468, 1.83433, 7.0], [0.004849, 0.0028, 8.559608], [0.002468, 1.83433, 10.119215], [-1.584874, 4.583688, 7.0], [-1.582493, 2.752157, 8.559608], [-1.584874, 4.583688, 10.119215], [3.172849, 1.831845, 7.001734], [-0.004997, 5.49583, 8.559608], [3.172849, 1.831845, 10.117481], [1.585507, 4.581203, 7.001734], [1.582345, 2.746472, 8.559608], [1.585507, 4.581203, 10.117481]]}}, "second": {"name": "MoSeS", "formula": "MoSeS", "structure_type": "trigonal prisms, like MoS₂", "edges_against_the_facing_vacuum_eV": {"r2SCAN": {"valence": -6.197, "conduction": -4.538}, "HSE06": {"valence": -6.444, "conduction": -4.41}, "HSE06_with_spin_orbit_shift": {"valence": -6.354, "conduction": -4.416}}, "edges_in_this_cell's_zone": ["K", "K"], "gap_eV": 1.938, "least_direct_gap_eV": 1.938, "vacuum_rise_from_far_to_facing_side_eV": 0.748, "before_relaxing": {"symbols": ["S", "Mo", "Se"], "cell": [[3.1571, 0.0, 0.0], [-1.57855, 2.734129, 0.0], [0.0, 0.0, 17.374148]], "positions": [[-0.0, 1.822753, 7.0], [0.0, 0.0, 8.576602], [-0.0, 1.822753, 10.374148]]}, "relaxed": {"symbols": ["S", "Mo", "Se"], "cell": [[3.239897, 0.0, 0.0], [-1.619949, 2.805833, 0.0], [0.0, 0.0, 17.215508]], "positions": [[-0.0, 1.870555, 7.0], [-0.0, 0.0, 8.522285], [-0.0, 1.870555, 10.215508]]}}, "alignment": "type II, with electrons in MoSeS and holes in Mo₀.₅W₀.₅S₂, 1.71 eV apart", "barriers_from_first_into_second_eV": {"electron": -0.345, "hole": 0.232}, "stack": {"principal_strains": [[0.0011, 0.001], [-0.001, -0.0011]], "spacing_A": 3.393, "rigid_binding_meV_per_A2": 17.62, "rise_of_second_sheet_by_the_dipole_eV": 0.024, "before_relaxing": {"symbols": ["S", "Mo", "S", "S", "Mo", "S", "S", "W", "S", "S", "W", "S", "S", "Mo", "S", "S", "Mo", "S", "S", "W", "S", "S", "W", "S", "S", "Mo", "S", "S", "Mo", "S", "S", "W", "S", "S", "W", "S", "S", "Mo", "S", "S", "Mo", "S", "S", "W", "S", "S", "W", "S", "S", "Mo", "S", "S", "Mo", "S", "S", "W", "S", "S", "W", "S", "S", "Mo", "S", "S", "Mo", "S", "S", "W", "S", "S", "W", "S", "S", "Mo", "S", "S", "Mo", "S", "S", "W", "S", "S", "W", "S", "S", "Mo", "Se", "S", "Mo", "Se", "S", "Mo", "Se", "S", "Mo", "Se", "S", "Mo", "Se", "S", "Mo", "Se", "S", "Mo", "Se", "S", "Mo", "Se", "S", "Mo", "Se", "S", "Mo", "Se", "S", "Mo", "Se", "S", "Mo", "Se", "S", "Mo", "Se", "S", "Mo", "Se", "S", "Mo", "Se", "S", "Mo", "Se", "S", "Mo", "Se", "S", "Mo", "Se", "S", "Mo", "Se", "S", "Mo", "Se", "S", "Mo", "Se", "S", "Mo", "Se", "S", "Mo", "Se", "S", "Mo", "Se", "S", "Mo", "Se", "S", "Mo", "Se", "S", "Mo", "Se"], "cell": [[16.817032, 0.0, 0.0], [-8.40803, 14.564596, 0.0], [0.0, 0.0, 23.736723]], "positions": [[-1.201748, 11.094233, 7.0], [-2.403851, 12.478643, 8.559608], [-1.201748, 11.094233, 10.119215], [1.801259, 10.053904, 7.0], [0.599155, 11.438315, 8.559608], [1.801259, 10.053904, 10.119215], [-3.602525, 9.018559, 7.001734], [1.203482, 8.328365, 8.559608], [-3.602525, 9.018559, 10.117481], [-0.599518, 7.97823, 7.001734], [-1.799525, 9.368694, 8.559608], [-0.599518, 7.97823, 10.117481], [4.804266, 9.013577, 7.0], [3.602162, 10.397986, 8.559608], [4.804266, 9.013577, 10.119215], [7.807272, 7.973248, 7.0], [6.605168, 9.357658, 8.559608], [7.807272, 7.973248, 10.119215], [2.403489, 6.937902, 7.001734], [7.209496, 6.247709, 8.559608], [2.403489, 6.937902, 10.117481], [5.406495, 5.897573, 7.001734], [4.206489, 7.288038, 8.559608], [5.406495, 5.897573, 10.117481], [10.810279, 6.93292, 7.0], [9.608176, 8.31733, 8.559608], [10.810279, 6.93292, 10.119215], [-3.003746, 5.892591, 7.0], [12.611182, 7.277002, 8.559608], [-3.003746, 5.892591, 10.119215], [8.409502, 4.857246, 7.001734], [13.215509, 4.167052, 8.559608], [8.409502, 4.857246, 10.117481], [11.412509, 3.816917, 7.001734], [10.212502, 5.207381, 8.559608], [11.412509, 3.816917, 10.117481], [-0.000739, 4.852264, 7.0], [-1.202843, 6.236673, 8.559608], [-0.000739, 4.852264, 10.119215], [3.002267, 3.811935, 7.0], [1.800163, 5.196345, 8.559608], [3.002267, 3.811935, 10.119215], [14.415516, 2.776589, 7.001734], [2.40449, 2.086396, 8.559608], [14.415516, 2.776589, 10.117481], [0.60149, 1.73626, 7.001734], [-0.598516, 3.126725, 8.559608], [0.60149, 1.73626, 10.117481], [6.005274, 2.771607, 7.0], [4.803171, 4.156017, 8.559608], [6.005274, 2.771607, 10.119215], [9.008281, 1.731278, 7.0], [7.806177, 3.115688, 8.559608], [9.008281, 1.731278, 10.119215], [3.604497, 0.695933, 7.001734], [8.410504, 0.005739, 8.559608], [3.604497, 0.695933, 10.117481], [-1.800526, 14.2202, 7.001734], [5.407497, 1.046068, 8.559608], [-1.800526, 14.2202, 10.117481], [12.011287, 0.69095, 7.0], [10.809184, 2.07536, 8.559608], [12.011287, 0.69095, 10.119215], [6.606264, 14.215217, 7.0], [13.81219, 1.035032, 8.559608], [6.606264, 14.215217, 10.119215], [1.20248, 13.179872, 7.001734], [6.008487, 12.489679, 8.559608], [1.20248, 13.179872, 10.117481], [4.205487, 12.139543, 7.001734], [3.005481, 13.530008, 8.559608], [4.205487, 12.139543, 10.117481], [-7.207761, 13.17489, 7.0], [8.407167, 14.5593, 8.559608], [-7.207761, 13.17489, 10.119215], [-4.204754, 12.134561, 7.0], [-5.406859, 13.518971, 8.559608], [-4.204754, 12.134561, 10.119215], [7.208494, 11.099216, 7.001734], [-4.802531, 10.409022, 8.559608], [7.208494, 11.099216, 10.117481], [10.2115, 10.058887, 7.001734], [9.011494, 11.449351, 8.559608], [10.2115, 10.058887, 10.117481], [13.389914, 0.17, 13.521215], [14.324247, 1.788288, 15.0435], [13.389914, 0.17, 16.736723], [10.587237, 5.024866, 13.521215], [11.52157, 6.643154, 15.0435], [10.587237, 5.024866, 16.736723], [10.587129, 1.788289, 13.521215], [11.521463, 3.406577, 15.0435], [10.587129, 1.788289, 16.736723], [2.178991, 13.116308, 13.521215], [11.521355, 0.17, 15.0435], [2.178991, 13.116308, 16.736723], [7.78456, 9.879731, 13.521215], [8.718894, 11.498019, 15.0435], [7.78456, 9.879731, 16.736723], [7.784452, 6.643154, 13.521215], [8.718786, 8.261442, 15.0435], [7.784452, 6.643154, 16.736723], [7.784344, 3.406577, 13.521215], [8.718678, 5.024865, 15.0435], [7.784344, 3.406577, 16.736723], [7.784236, 0.17, 13.521215], [8.71857, 1.788288, 15.0435], [7.784236, 0.17, 16.736723], [4.981775, 11.498019, 13.521215], [5.916109, 13.116307, 15.0435], [4.981775, 11.498019, 16.736723], [4.981668, 8.261443, 13.521215], [5.916001, 9.879731, 15.0435], [4.981668, 8.261443, 16.736723], [4.98156, 5.024866, 13.521215], [5.915893, 6.643154, 15.0435], [4.98156, 5.024866, 16.736723], [4.981452, 1.788289, 13.521215], [5.915785, 3.406577, 15.0435], [4.981452, 1.788289, 16.736723], [-3.426686, 13.116308, 13.521215], [5.915677, 0.17, 15.0435], [-3.426686, 13.116308, 16.736723], [2.178883, 9.879731, 13.521215], [3.113217, 11.498019, 15.0435], [2.178883, 9.879731, 16.736723], [2.178775, 6.643154, 13.521215], [3.113109, 8.261442, 15.0435], [2.178775, 6.643154, 16.736723], [2.178667, 3.406577, 13.521215], [3.113001, 5.024865, 15.0435], [2.178667, 3.406577, 16.736723], [2.178559, 0.17, 13.521215], [3.112893, 1.788288, 15.0435], [2.178559, 0.17, 16.736723], [-0.623902, 11.498019, 13.521215], [0.310432, 13.116307, 15.0435], [-0.623902, 11.498019, 16.736723], [-0.62401, 8.261443, 13.521215], [0.310324, 9.879731, 15.0435], [-0.62401, 8.261443, 16.736723], [-0.624118, 5.024866, 13.521215], [0.310216, 6.643154, 15.0435], [-0.624118, 5.024866, 16.736723], [-0.624226, 1.788289, 13.521215], [0.310108, 3.406577, 15.0435], [-0.624226, 1.788289, 16.736723], [7.784668, 13.116308, 13.521215], [0.31, 0.17, 15.0435], [7.784668, 13.116308, 16.736723], [-3.426794, 9.879731, 13.521215], [-2.492461, 11.498019, 15.0435], [-3.426794, 9.879731, 16.736723], [-3.426902, 6.643154, 13.521215], [-2.492569, 8.261442, 15.0435], [-3.426902, 6.643154, 16.736723], [13.390022, 3.406577, 13.521215], [-2.492677, 5.024865, 15.0435], [13.390022, 3.406577, 16.736723], [-6.229579, 11.498019, 13.521215], [-5.295245, 13.116307, 15.0435], [-6.229579, 11.498019, 16.736723], [10.587345, 8.261443, 13.521215], [-5.295353, 9.879731, 15.0435], [10.587345, 8.261443, 16.736723]]}, "relaxed": {"symbols": ["S", "Mo", "S", "S", "Mo", "S", "S", "W", "S", "S", "W", "S", "S", "Mo", "S", "S", "Mo", "S", "S", "W", "S", "S", "W", "S", "S", "Mo", "S", "S", "Mo", "S", "S", "W", "S", "S", "W", "S", "S", "Mo", "S", "S", "Mo", "S", "S", "W", "S", "S", "W", "S", "S", "Mo", "S", "S", "Mo", "S", "S", "W", "S", "S", "W", "S", "S", "Mo", "S", "S", "Mo", "S", "S", "W", "S", "S", "W", "S", "S", "Mo", "S", "S", "Mo", "S", "S", "W", "S", "S", "W", "S", "S", "Mo", "Se", "S", "Mo", "Se", "S", "Mo", "Se", "S", "Mo", "Se", "S", "Mo", "Se", "S", "Mo", "Se", "S", "Mo", "Se", "S", "Mo", "Se", "S", "Mo", "Se", "S", "Mo", "Se", "S", "Mo", "Se", "S", "Mo", "Se", "S", "Mo", "Se", "S", "Mo", "Se", "S", "Mo", "Se", "S", "Mo", "Se", "S", "Mo", "Se", "S", "Mo", "Se", "S", "Mo", "Se", "S", "Mo", "Se", "S", "Mo", "Se", "S", "Mo", "Se", "S", "Mo", "Se", "S", "Mo", "Se", "S", "Mo", "Se", "S", "Mo", "Se", "S", "Mo", "Se"], "cell": [[16.817032, 0.0, 0.0], [-8.40803, 14.564596, 0.0], [0.0, 0.0, 23.728843]], "positions": [[-1.201396, 11.09392, 7.000663], [-2.405011, 12.478288, 8.558817], [-1.20377, 11.092311, 10.114919], [1.800723, 10.053522, 7.00037], [0.597894, 11.438318, 8.557462], [1.798601, 10.054524, 10.11256], [-3.602376, 9.017987, 7.002548], [1.203415, 8.328109, 8.556977], [-3.603079, 9.014331, 10.114566], [-0.599721, 7.978812, 7.002206], [-1.800414, 9.368094, 8.558228], [-0.599589, 7.976603, 10.110129], [4.804383, 9.012876, 7.000837], [3.601714, 10.398641, 8.557673], [4.803678, 9.016075, 10.115487], [7.807151, 7.973944, 7.001055], [6.60552, 9.358455, 8.559144], [7.80754, 7.974918, 10.119007], [2.404005, 6.937963, 7.002082], [7.210287, 6.248751, 8.559743], [2.405239, 6.939911, 10.11077], [5.405861, 5.897892, 7.002745], [4.207118, 7.288744, 8.558684], [5.407733, 5.900344, 10.115602], [10.810797, 6.933033, 7.00098], [9.608414, 8.317034, 8.559761], [10.81128, 6.931269, 10.119361], [-3.004236, 5.892612, 7.000673], [12.611305, 7.275755, 8.558576], [-3.0029, 5.889939, 10.116247], [8.409767, 4.85747, 7.003123], [13.215909, 4.166072, 8.559516], [8.41022, 4.857369, 10.119346], [11.413224, 3.816818, 7.003018], [10.213396, 5.206826, 8.560357], [11.413542, 3.815214, 10.118342], [-0.000833, 4.851795, 7.0], [-1.202445, 6.235404, 8.557132], [0.002139, 4.851971, 10.115198], [3.002737, 3.811609, 7.000874], [1.801017, 5.196063, 8.557361], [3.005913, 3.813368, 10.116684], [14.415046, 2.77619, 7.002752], [2.404826, 2.086538, 8.560135], [14.416275, 2.774831, 10.116825], [0.601698, 1.735633, 7.002836], [-0.598279, 3.125868, 8.559482], [0.603598, 1.735744, 10.116766], [6.004728, 2.771215, 7.001129], [4.803966, 4.156508, 8.558837], [6.006212, 2.772633, 10.119659], [9.008318, 1.7305, 7.001369], [7.806214, 3.115924, 8.559775], [9.007307, 1.731229, 10.120661], [3.604252, 0.696535, 7.003129], [8.40942, 0.005764, 8.560477], [3.605537, 0.696627, 10.117936], [-1.800146, 14.220237, 7.002853], [5.407196, 1.046042, 8.560312], [-1.801687, 14.220083, 10.117338], [12.011134, 0.69152, 7.001112], [10.808817, 2.075035, 8.559789], [12.009658, 0.691915, 10.119732], [6.606801, 14.215262, 7.001052], [13.811953, 1.034346, 8.559745], [6.60629, 14.216327, 10.119674], [1.201736, 13.180106, 7.002767], [6.008737, 12.490021, 8.560256], [1.198779, 13.180328, 10.115776], [4.20575, 12.139766, 7.002687], [3.004425, 13.530585, 8.559647], [4.202933, 12.141214, 10.116124], [-7.208299, 13.174949, 7.001166], [8.407294, 14.558977, 8.560068], [-7.208112, 13.175131, 10.120117], [-4.204996, 12.134157, 7.000481], [-5.407139, 13.51875, 8.560022], [-4.205574, 12.133274, 10.119319], [7.209222, 11.09924, 7.002984], [-4.803211, 10.408355, 8.560076], [7.208202, 11.100282, 10.117362], [10.210979, 10.05865, 7.00293], [9.011696, 11.449561, 8.56061], [10.210558, 10.056885, 10.117854], [13.390041, 0.170257, 13.5079], [14.323831, 1.78871, 15.033032], [13.39004, 0.170053, 16.728252], [10.586153, 5.025658, 13.507302], [11.520571, 6.643752, 15.033491], [10.587346, 5.024915, 16.728204], [10.58759, 1.789125, 13.506955], [11.520977, 3.407103, 15.033171], [10.587261, 1.788296, 16.728188], [2.18186, 13.117042, 13.510518], [11.522035, 0.170545, 15.033298], [2.179097, 13.116306, 16.728467], [7.78531, 9.878176, 13.508378], [8.718862, 11.497968, 15.032406], [7.784617, 9.879792, 16.728259], [7.78425, 6.641008, 13.507856], [8.718365, 8.26115, 15.032968], [7.784502, 6.643236, 16.728299], [7.784441, 3.405636, 13.50672], [8.718266, 5.024492, 15.033108], [7.784422, 3.406587, 16.728184], [7.786451, 0.171239, 13.50823], [8.719011, 1.788393, 15.03315], [7.78434, 0.16996, 16.728245], [4.983763, 11.49655, 13.510532], [5.916561, 13.116417, 15.032862], [4.981843, 11.498049, 16.728425], [4.982539, 8.258104, 13.512266], [5.916381, 9.879146, 15.033526], [4.981694, 8.261515, 16.728575], [4.980637, 5.021932, 13.510448], [5.915768, 6.641948, 15.033873], [4.981594, 5.024932, 16.728476], [4.981449, 1.787921, 13.507922], [5.91575, 3.405627, 15.033338], [4.981512, 1.788325, 16.728269], [-3.425044, 13.118338, 13.508912], [5.916174, 0.16997, 15.033064], [-3.426581, 13.116321, 16.72831], [2.181263, 9.87891, 13.515236], [3.114266, 11.498155, 15.034263], [2.178955, 9.879764, 16.7288], [2.177672, 6.641416, 13.515336], [3.113389, 8.260743, 15.035109], [2.178838, 6.643229, 16.728817], [2.176192, 3.405645, 13.511003], [3.112568, 5.023728, 15.034429], [2.178742, 3.406668, 16.728475], [2.177879, 0.170305, 13.507843], [3.112628, 1.787629, 15.033048], [2.178646, 0.170052, 16.728207], [-0.620974, 11.500344, 13.51291], [0.311521, 13.11688, 15.033955], [-0.623785, 11.498012, 16.728638], [-0.624178, 8.263634, 13.515791], [0.310832, 9.880246, 15.035254], [-0.623889, 8.26149, 16.728843], [-0.62738, 5.026079, 13.513369], [0.309544, 6.643126, 15.035273], [-0.623984, 5.024982, 16.72866], [-0.626587, 1.78876, 13.508996], [0.309223, 3.406352, 15.033867], [-0.62411, 1.78837, 16.728303], [7.784745, 13.115897, 13.507469], [0.309748, 0.169928, 15.032477], [7.784765, 13.116369, 16.728156], [-3.425931, 9.882925, 13.51135], [-2.492091, 11.498793, 15.033867], [-3.426668, 9.879769, 16.728486], [-3.428896, 6.645888, 13.511461], [-2.49326, 8.26232, 15.034588], [-3.426765, 6.643254, 16.728546], [13.38769, 3.40834, 13.508922], [-2.493852, 5.025531, 15.034197], [13.390159, 3.406664, 16.72835], [-6.22898, 11.499121, 13.507778], [-5.295215, 13.116451, 15.032553], [-6.229481, 11.498073, 16.728178], [10.587028, 8.262417, 13.508426], [-5.295811, 9.88029, 15.033046], [10.587449, 8.26149, 16.728229]]}}, "notes_on_the_results": {"warnings": ["One barrier is too near zero for this method to settle the type of alignment."]}, "run_times": ["r²SCAN+rVV10 relaxation of a free sheet in VASP, on 5×5 k-points (12 atoms): 887 s on 16 vCPUs (AMD EPYC).", "r²SCAN and HSE06 bands of a free sheet in VASP, on 6×6 k-points (12 atoms): 373 s on 60 vCPUs (Intel Xeon).", "r²SCAN bands of a free sheet with spin–orbit coupling in VASP, on 6×6 k-points (12 atoms): 262 s on 60 vCPUs (Intel Xeon).", "r²SCAN+rVV10 relaxation of a free sheet in VASP, on 10×10 k-points (3 atoms): 259 s on 16 vCPUs (AMD EPYC).", "r²SCAN and HSE06 bands of a free sheet in VASP, on 18×18 k-points (3 atoms): 279 s on 16 vCPUs (Intel Xeon).", "r²SCAN bands of a free sheet with spin–orbit coupling in VASP, on 36×36 k-points (3 atoms): 435 s on 16 vCPUs (Intel Xeon).", "r²SCAN+rVV10 search for the stack's spacing in VASP, on 2×2 k-points (165 atoms): 5,459 s on 60 vCPUs (Intel Xeon).", "r²SCAN+rVV10 relaxation of the stack in VASP, on 2×2 k-points (165 atoms): 13,263 s on 60 vCPUs (Intel Xeon).", "r²SCAN+rVV10 energy and dipole of the stack in VASP, on 2×2 k-points (165 atoms): 4,670 s on 60 vCPUs (Intel Xeon).", "r²SCAN+rVV10 energy and dipole of the stack's lower sheet in VASP, on 2×2 k-points (84 atoms): 6,455 s on 60 vCPUs (Intel Xeon).", "r²SCAN+rVV10 energy and dipole of the stack's upper sheet in VASP, on 2×2 k-points (81 atoms): 1,942 s on 60 vCPUs (AMD EPYC)."]}